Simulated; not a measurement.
{"formula": "Rh2In9", "space_group": "P2_1/c", "property": "electric field gradients and quadrupole couplings", "method": {"name": "r²SCAN", "program": "dft", "known_error": "In our tests on 74 crystals, 83 quadrupole couplings of various elements lay typically 10% from the measured ones, and within 25% four times in five, though small ones can be far off."}, "notes": ["The gradients are for atoms at rest. Vzz is the tensor's principal value of largest size. A coupling is the size of eQVzz/h, for the isotope's tabulated quadrupole moment Q (Stone, IAEA, INDC(NDS)-0833, 2021). A site's number counts its element's sites in the structure's order.", "Spin–orbit coupling is left out, which can move the gradients at and beside In. In our tests it moved some heavy elements' by next to nothing, and Bi's in Bi₂Se₃ by over half."], "caution": "Some of these results are doubtful; see the notes after them.", "structure": {"cell": {"a": 7.03, "b": 7.049, "c": 9.746, "beta": 93.12}, "sites": [["Rh", "4e", 0.2607, 0.1241, 0.8332], ["In", "2a", 0, 0, 0], ["In", "4e", 0.0902, 0.7081, 0.2283], ["In", "4e", 0.2103, 0.1164, 0.5469], ["In", "4e", 0.3938, 0.6937, 0.4961], ["In", "4e", 0.4063, 0.0239, 0.2711]], "relaxed_in": "r²SCAN", "starting_structure": "a guess, made by putting other elements into another crystal's structure, and relaxing or resizing it with learned potentials"}, "values": {"sites": {"Rh": {"Vzz_1e21_V_per_m2": -1.36, "asymmetry": 0.97}, "In1": {"Vzz_1e21_V_per_m2": -23.7, "asymmetry": 0.15, "Vzz_axis": "towards a neighbouring Rh", "isotope": "115In", "quadrupole_coupling_size_MHz": 443, "highest_NQR_line_MHz": 73.6}, "In2": {"Vzz_1e21_V_per_m2": 14.4, "asymmetry": 0.99, "isotope": "115In", "quadrupole_coupling_size_MHz": 268, "highest_NQR_line_MHz": 41.0}, "In3": {"Vzz_1e21_V_per_m2": -14.4, "asymmetry": 0.41, "Vzz_axis": "at 30° to its shortest bond (to Rh)", "isotope": "115In", "quadrupole_coupling_size_MHz": 268, "highest_NQR_line_MHz": 44.1}, "In4": {"Vzz_1e21_V_per_m2": 7.4, "asymmetry": 0.75, "Vzz_axis": "at 79° to its shortest bond (to Rh)", "isotope": "115In", "quadrupole_coupling_size_MHz": 138, "highest_NQR_line_MHz": 21.9}, "In5": {"Vzz_1e21_V_per_m2": -15.2, "asymmetry": 0.6, "Vzz_axis": "at 20° to its shortest bond (to Rh)", "isotope": "115In", "quadrupole_coupling_size_MHz": 285, "highest_NQR_line_MHz": 46.0}}}, "ground_state": {"method": "r²SCAN", "program": "dft", "energy_above_hull_meV_per_atom": 0, "magnetic_order": "none"}, "notes_on_the_results": {"notes": ["By Löwdin's projections, In1's p orbital along the axis of Vzz holds 0.79 electrons, and the two across it 0.57 each on average; In3's p orbital along the axis of Vzz holds 0.75 electrons, and the two across it 0.60 each on average; In5's p orbital along the axis of Vzz holds 0.72 electrons, and the two across it 0.56 each on average. These counts move charge from anions to cations, so they compare only between sites with like neighbours, and to about 0.03 electron. In our tests such counts followed large changes of a gradient, but not always those of about 10%.", "At Rh, a coarser mesh of k-points may change the gradient by up to a quarter, or by 0.04 × 10²¹ V/m² where it is small.", "Where the asymmetry is near 1, Vzz's sign and axis say little."]}, "run_times": {"this_property": ["r²SCAN single point with electric field gradients, 2 runs (22 atoms): 22 s (200 k-points) and 97 s (420 k-points) on 16 vCPUs.", "r²SCAN single point (22 atoms, 200 k-points): 44 s on 16 vCPUs (Intel Xeon).", "Together these used 43 vCPU-minutes."]}}